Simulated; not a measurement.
{"formula": "Li3AlF6", "space_group": "Pna2_1", "property": "second-order optical susceptibility", "method": {"name": "r²SCAN perturbation theory to third order, for the electrons at low frequency with the ions held", "program": "The DFT code, with our own scripts for the figures over directions", "known_error": "In our tests on 17 crystals with gaps over 1.5 eV in r²SCAN, a main entry was typically 15% from the one measured with infrared light and at worst 3 times it, in NaNO₂, and small entries were far rougher."}, "notes": ["The response has local fields but no excitons, and keeps r²SCAN's own gap, which is about 9.3 eV on its k-mesh, though a mesh can miss the band edges.", "d is half of χ⁽²⁾, in Voigt's notation with x, y and z along a, b and c. Symmetry, and Kleinman's at low frequency, gives the entries that aren't listed, and all change sign in the inverted crystal.", "A powder's d is Kurtz and Perry's root mean square over orientations, which ignores phase matching. The largest d is a size, without its sign.", "Miller's ratio is the powder's d over the cube of the mean linear susceptibility.", "The remaining notes are on the crystal's structure and ground state.", "The gap of a halide in r²SCAN is typically 25 to 35% too narrow, by our tests."], "values": {"powder_d_pm_per_V": 0.01, "largest_d_with_pump_and_harmonic_polarised_alike_pm_per_V": 0.02, "light_polarised_for_that_d": "at θ = 56° from z and φ = 90° from x", "d_pm_per_V": {"d32": 0.01, "d31": 0.0, "d33": 0.0}, "refractive_indices_for_light_polarised": {"along a": 1.385, "along b": 1.391, "along c": 1.394}, "miller_ratio_pm_per_V": 0.012}, "measured": ["Measured: refractive index 1.3714."], "structure": {"cell": {"a": 9.433, "b": 8.188, "c": 4.853}, "sites": [["Li", "4a", 0.1041, 0.0474, 0], ["Li", "4a", 0.1253, 0.6452, 0.4892], ["Li", "4a", 0.1464, 0.4517, 0.994], ["Al", "4a", 0.1285, 0.2597, 0.496], ["F", "4a", 0.0127, 0.4101, 0.6645], ["F", "4a", 0.0241, 0.257, 0.1847], ["F", "4a", 0.0279, 0.0971, 0.6445], ["F", "4a", 0.2255, 0.4334, 0.356], ["F", "4a", 0.237, 0.2659, 0.8009], ["F", "4a", 0.2458, 0.1173, 0.3221]], "relaxed_in": "r²SCAN", "starting_structure": "a calculated one from the Materials Project"}, "ground_state": {"method": "r²SCAN", "program": "dft", "energy_above_hull_meV_per_atom": 0, "magnetic_order": "none"}, "run_times": {"this_property": ["r²SCAN DFPT Raman tensors and χ⁽²⁾ with their ground state (40 atoms, 16 k-points, 36-point k-mesh for the density and further k-points of its own for the field's response): 82 s on 16 vCPUs (Intel Xeon)."]}}